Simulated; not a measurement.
{"formula": "Mg2Co", "space_group": "Fddd", "property": "Bader charges", "method": {"name": "r²SCAN, with Bader's analysis of the density", "program": "our DFT code", "known_error": "In our tests on over 100 crystals, our DFT code's and VASP's mean charges of an element differed by 0.01 e in the median, and by about 0.3 e at most, in perchlorates, where our DFT code's match a calculation with all the electrons."}, "notes": ["A Bader charge is not an oxidation state: in a salt it's usually smaller, and in an alloy it also counts how the atoms share the space.", "Our own script averages the atoms' charges, and gives any maximum of the density on a bond between two like atoms of a non-metal or metalloid to those atoms.", "Electrons between the atoms, as in an electride, count as an atom's unless the density has a maximum there.", "The remaining notes are on the crystal's structure and ground state.", "r²SCAN puts the magnetic metals Cr, Fe and Co too low in energy beside many of their compounds, so one that has been made can seem unstable, most of all where that element is among its competing phases.", "r²SCAN can give a metal moments that are too large, or that the real one lacks, and can choose the wrong order."], "values": {"mean_charges_e": {"Mg": 1.39, "Co": -2.78}, "mean_basin_volumes_Å3": {"Mg": 7.9, "Co": 35.5}}, "structure": {"origin_choice": 2, "cell": {"a": 5.208, "b": 8.704, "c": 18.083}, "sites": [["Mg", "16f", 0.125, 0.2903, 0.125], ["Mg", "16g", 0.125, 0.125, 0.5395], ["Co", "16g", 0.125, 0.125, 0.2519]], "relaxed_in": "r²SCAN", "starting_structure": "a calculated one from the Open Quantum Materials Database"}, "ground_state": {"method": "r²SCAN", "program": "our DFT code", "energy_above_hull_meV_per_atom": 86, "magnetic_order": "ferromagnetic"}, "run_times": {"this_property": ["Our DFT code, r²SCAN single point with Bader charges (12 atoms, 448 k-points, spin-polarised): 33 s on 16 vCPUs (AMD EPYC)."]}}